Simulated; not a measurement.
{"series": "ZrO2 with n Sr on cation sites and 2n Nb on cation sites, in a cell of 32 formula units, stress-free", "what_changes": "the number n", "about": "These values are gathered from the members' own records, and the series may have further members that aren't given here. A pair of members is compared in the methods that have both. The methods disagree on it if two put it in opposite orders, each by more than any stated margin, and it's otherwise too close to tell if one is within that margin. Signs are counted likewise. A percentage is null where the mean size is within the margin. Agreement between methods doesn't show that they're right.", "quantities": [{"quantity": "the monoclinic (P2₁/c) phase's energy over the polar phase's, in meV per formula unit", "methods_and_checks": ["DFT, from structures that the learned potential PET-MAD proposed. Each semilocal functional has its own relaxations, and any other method is a single point on those of r²SCAN+rVV10. The nearest checks against measurements follow, for r²SCAN+rVV10. The tetragonal phase's energy over the monoclinic's at 0 K, against the heats of that change in hot HfO2 and ZrO2: 28% too high on 2 values (mark 30%); the change is 98% off. This missed our marks. Whether the dopants with which one lab found a high remanent polarisation (Y, La, Sr, Ba, Nd, Sm and Er) favour polar over monoclinic HfO2, at 6.25%, more than those with a low one (Al, Ga, In, Mg, Co and Ni): 42 of 42 pairs go the right way. This met our marks. The order within either group wasn't tested. Which way HfO2's phases move with more Y, Sr, Ba, Mg or Ce, against experiment: 5 of 6 go the right way. This met our marks. The wrong one is Mg's."], "members": [{"member": "n = 0 (Zr32O64)", "r²SCAN+rVV10": -34.2, "r²SCAN": -50.4, "PBEsol": -52.7, "LDA": -39.5, "HSE06": -62.7, "RPA@r²SCAN": -39.3}, {"member": "n = 1 (Zr29Nb2SrO64)", "r²SCAN+rVV10": -28.4, "r²SCAN": -43.3, "PBEsol": -46.3, "LDA": -33.9, "HSE06": -54.3}, {"member": "n = 2 (Zr26Nb4Sr2O64)", "r²SCAN+rVV10": -43.6, "r²SCAN": -55.9, "PBEsol": -59.8, "LDA": -48.4, "HSE06": -66.8}], "agreement": {"margin": 2.0, "all methods": {"on_each_member's_sign": {"agree": 3, "disagree": 0}, "on_each_pair's_order": {"agree": 3, "disagree": 0}}, "r²SCAN against r²SCAN+rVV10": {"on_each_member's_sign": {"agree": 3, "disagree": 0}, "on_each_pair's_order": {"agree": 3, "disagree": 0}, "mean_difference": -14.5, "mean_absolute_difference_as_percent_of_the_mean_size": 40.9, "mean_absolute_difference_in_changes_between_members_as_percent_of_their_mean_size": 25.7}, "PBEsol against r²SCAN+rVV10": {"on_each_member's_sign": {"agree": 3, "disagree": 0}, "on_each_pair's_order": {"agree": 3, "disagree": 0}, "mean_difference": -17.5, "mean_absolute_difference_as_percent_of_the_mean_size": 49.5, "mean_absolute_difference_in_changes_between_members_as_percent_of_their_mean_size": 15.1}, "LDA against r²SCAN+rVV10": {"on_each_member's_sign": {"agree": 3, "disagree": 0}, "on_each_pair's_order": {"agree": 3, "disagree": 0}, "mean_difference": -5.2, "mean_absolute_difference_as_percent_of_the_mean_size": 14.7, "mean_absolute_difference_in_changes_between_members_as_percent_of_their_mean_size": 4.6}, "HSE06 against r²SCAN+rVV10": {"on_each_member's_sign": {"agree": 3, "disagree": 0}, "on_each_pair's_order": {"agree": 3, "disagree": 0}, "mean_difference": -25.9, "mean_absolute_difference_as_percent_of_the_mean_size": 73.1, "mean_absolute_difference_in_changes_between_members_as_percent_of_their_mean_size": 34.9}}}, {"quantity": "the tetragonal (P4₂/nmc) phase's energy over the polar phase's, in meV per formula unit", "methods_and_checks": ["DFT, from structures that the learned potential PET-MAD proposed. Each semilocal functional has its own relaxations, and any other method is a single point on those of r²SCAN+rVV10. The nearest checks against measurements follow, for r²SCAN+rVV10. The tetragonal phase's energy over the monoclinic's at 0 K, against the heats of that change in hot HfO2 and ZrO2: 28% too high on 2 values (mark 30%); the change is 98% off. This missed our marks. Whether the dopants with which one lab found a high remanent polarisation (Y, La, Sr, Ba, Nd, Sm and Er) favour polar over monoclinic HfO2, at 6.25%, more than those with a low one (Al, Ga, In, Mg, Co and Ni): 42 of 42 pairs go the right way. This met our marks. The order within either group wasn't tested. Which way HfO2's phases move with more Y, Sr, Ba, Mg or Ce, against experiment: 5 of 6 go the right way. This met our marks. The wrong one is Mg's."], "members": [{"member": "n = 0 (Zr32O64)", "r²SCAN+rVV10": 26.8, "r²SCAN": 30.4, "PBEsol": 26.0, "LDA": 10.1, "HSE06": 31.7, "RPA@r²SCAN": 24.3}, {"member": "n = 1 (Zr29Nb2SrO64)", "r²SCAN+rVV10": 13.6, "r²SCAN": 16.4, "PBEsol": 5.3, "LDA": -7.6, "HSE06": 17.1}, {"member": "n = 2 (Zr26Nb4Sr2O64)", "note": "Its own record lists a doubt. The cell that is listed as tetragonal is so only on average. It has distorted with the cell's own period, and only 38% of the Hf and Zr that could have eight bonds keep them. An undistorted tetragonal phase would lie higher.", "r²SCAN+rVV10": 4.5, "r²SCAN": -0.4, "PBEsol": 5.9, "LDA": -0.6, "HSE06": -2.6}], "agreement": {"margin": 2.0, "all methods": {"on_each_member's_sign": {"agree": 1, "disagree": 2}, "on_each_pair's_order": {"agree": 2, "disagree": 1}}, "r²SCAN against r²SCAN+rVV10": {"on_each_member's_sign": {"agree": 2, "disagree": 0, "too_close_to_tell": 1}, "on_each_pair's_order": {"agree": 3, "disagree": 0}, "mean_difference": 0.5, "mean_absolute_difference_in_changes_between_members_as_percent_of_their_mean_size": 38.1}, "PBEsol against r²SCAN+rVV10": {"on_each_member's_sign": {"agree": 3, "disagree": 0}, "on_each_pair's_order": {"agree": 2, "disagree": 0, "too_close_to_tell": 1}, "mean_difference": -2.57, "mean_absolute_difference_as_percent_of_the_mean_size": 23.4, "mean_absolute_difference_in_changes_between_members_as_percent_of_their_mean_size": 43.5}, "LDA against r²SCAN+rVV10": {"on_each_member's_sign": {"agree": 1, "disagree": 1, "too_close_to_tell": 1}, "on_each_pair's_order": {"agree": 2, "disagree": 1}, "mean_difference": -14.3, "mean_absolute_difference_as_percent_of_the_mean_size": 95.8, "mean_absolute_difference_in_changes_between_members_as_percent_of_their_mean_size": 72.2}, "HSE06 against r²SCAN+rVV10": {"on_each_member's_sign": {"agree": 2, "disagree": 1}, "on_each_pair's_order": {"agree": 3, "disagree": 0}, "mean_difference": 0.433, "mean_absolute_difference_as_percent_of_the_mean_size": 34.5, "mean_absolute_difference_in_changes_between_members_as_percent_of_their_mean_size": 53.8}}}, {"quantity": "the polar phase's gap, in eV", "methods_and_checks": ["DFT, from structures that the learned potential PET-MAD proposed. Each semilocal functional has its own relaxations, and any other method is a single point on those of r²SCAN+rVV10. The gap counts a defect's level. The nearest checks against measurements follow. The HSE06 gap, against a film of Hf0.5Zr0.5O2: 6% too high on 1 value (mark 10%). This met our marks."], "members": [{"member": "n = 0 (Zr32O64)", "r²SCAN+rVV10": 4.4, "r²SCAN": 4.4, "PBEsol": 3.87, "LDA": 3.9, "HSE06": 5.52, "G₀W₀@r²SCAN": 5.76}, {"member": "n = 1 (Zr29Nb2SrO64)", "r²SCAN+rVV10": 3.53, "r²SCAN": 3.54, "PBEsol": 3.11, "LDA": 3.12, "HSE06": 4.62}, {"member": "n = 2 (Zr26Nb4Sr2O64)", "r²SCAN+rVV10": 3.49, "r²SCAN": 3.52, "PBEsol": 3.07, "LDA": 3.06, "HSE06": 4.57}], "agreement": {"margin": 0.03, "all methods": {"on_each_member's_sign": {"agree": 3, "disagree": 0}, "on_each_pair's_order": {"agree": 2, "disagree": 0, "too_close_to_tell": 1}}, "r²SCAN against r²SCAN+rVV10": {"on_each_member's_sign": {"agree": 3, "disagree": 0}, "on_each_pair's_order": {"agree": 2, "disagree": 0, "too_close_to_tell": 1}, "mean_difference": 0.0133, "mean_absolute_difference_as_percent_of_the_mean_size": 0.4, "mean_absolute_difference_in_changes_between_members_as_percent_of_their_mean_size": 3.3}, "PBEsol against r²SCAN+rVV10": {"on_each_member's_sign": {"agree": 3, "disagree": 0}, "on_each_pair's_order": {"agree": 3, "disagree": 0}, "mean_difference": -0.457, "mean_absolute_difference_as_percent_of_the_mean_size": 12.0, "mean_absolute_difference_in_changes_between_members_as_percent_of_their_mean_size": 12.1}, "LDA against r²SCAN+rVV10": {"on_each_member's_sign": {"agree": 3, "disagree": 0}, "on_each_pair's_order": {"agree": 3, "disagree": 0}, "mean_difference": -0.447, "mean_absolute_difference_as_percent_of_the_mean_size": 11.7, "mean_absolute_difference_in_changes_between_members_as_percent_of_their_mean_size": 9.9}, "HSE06 against r²SCAN+rVV10": {"on_each_member's_sign": {"agree": 3, "disagree": 0}, "on_each_pair's_order": {"agree": 3, "disagree": 0}, "mean_difference": 1.1, "mean_absolute_difference_as_percent_of_the_mean_size": 28.8, "mean_absolute_difference_in_changes_between_members_as_percent_of_their_mean_size": 4.4}}}, {"quantity": "the barrier to uniform reversal by the tetragonal structure, in meV per formula unit", "methods_and_checks": ["DFT, from structures that the learned potential PET-MAD proposed. Each semilocal functional has its own relaxations, and any other method is a single point on those of r²SCAN+rVV10. A barrier is its top over the starting state, so it leaves out the larger climb from any lower structure on the way. Barriers have no measured values. The nearest checks against measurements follow, for r²SCAN+rVV10. The steepest slope of a uniform reversal's energy against its polarisation, on the route where it's least, against the coercive fields along c of (111) HfO2 films with Ce, Y or Zr: 7.7 times as large on 5 values (mark 50%). This missed our marks. Films switch by nuclei and moving walls."], "members": [{"member": "n = 0 (Zr32O64)", "r²SCAN+rVV10": 42.2, "r²SCAN": 40.8, "PBEsol": 41.5, "LDA": 39.0, "HSE06": 41.1, "RPA@r²SCAN": 45.6}, {"member": "n = 1 (Zr29Nb2SrO64)", "r²SCAN+rVV10": 33.6, "r²SCAN": 31.2, "PBEsol": 33.8, "LDA": 32.4, "HSE06": 30.9}, {"member": "n = 2 (Zr26Nb4Sr2O64)", "r²SCAN": 24.0, "PBEsol": 27.9, "LDA": 24.0, "HSE06": 24.7}]}, {"quantity": "the barrier to uniform reversal across the cation planes, in meV per formula unit", "methods_and_checks": ["DFT, from structures that the learned potential PET-MAD proposed. Each semilocal functional has its own relaxations, and any other method is a single point on those of r²SCAN+rVV10. A barrier is its top over the starting state, so it leaves out the larger climb from any lower structure on the way. Barriers have no measured values. The nearest checks against measurements follow, for r²SCAN+rVV10. The steepest slope of a uniform reversal's energy against its polarisation, on the route where it's least, against the coercive fields along c of (111) HfO2 films with Ce, Y or Zr: 7.7 times as large on 5 values (mark 50%). This missed our marks. Films switch by nuclei and moving walls."], "members": [{"member": "n = 0 (Zr32O64)", "r²SCAN+rVV10": 129.1, "r²SCAN": 142.4, "PBEsol": 134.8, "LDA": 130.7, "HSE06": 163.8, "RPA@r²SCAN": 144.0}, {"member": "n = 1 (Zr29Nb2SrO64)", "r²SCAN+rVV10": 121.3, "r²SCAN": 132.9, "PBEsol": 124.0, "LDA": 121.8, "HSE06": 151.7}, {"member": "n = 2 (Zr26Nb4Sr2O64)", "r²SCAN+rVV10": 116.0, "r²SCAN": 126.7, "PBEsol": 116.0, "LDA": 114.9, "HSE06": 143.0}], "agreement": {"margin": 2.0, "all methods": {"on_each_member's_sign": {"agree": 3, "disagree": 0}, "on_each_pair's_order": {"agree": 3, "disagree": 0}}, "r²SCAN against r²SCAN+rVV10": {"on_each_member's_sign": {"agree": 3, "disagree": 0}, "on_each_pair's_order": {"agree": 3, "disagree": 0}, "mean_difference": 11.9, "mean_absolute_difference_as_percent_of_the_mean_size": 9.7, "mean_absolute_difference_in_changes_between_members_as_percent_of_their_mean_size": 19.8}, "PBEsol against r²SCAN+rVV10": {"on_each_member's_sign": {"agree": 3, "disagree": 0}, "on_each_pair's_order": {"agree": 3, "disagree": 0}, "mean_difference": 2.8, "mean_absolute_difference_as_percent_of_the_mean_size": 2.3, "mean_absolute_difference_in_changes_between_members_as_percent_of_their_mean_size": 43.5}, "LDA against r²SCAN+rVV10": {"on_each_member's_sign": {"agree": 3, "disagree": 0}, "on_each_pair's_order": {"agree": 3, "disagree": 0}, "mean_difference": 0.333, "mean_absolute_difference_as_percent_of_the_mean_size": 0.9, "mean_absolute_difference_in_changes_between_members_as_percent_of_their_mean_size": 20.6}, "HSE06 against r²SCAN+rVV10": {"on_each_member's_sign": {"agree": 3, "disagree": 0}, "on_each_pair's_order": {"agree": 3, "disagree": 0}, "mean_difference": 30.7, "mean_absolute_difference_as_percent_of_the_mean_size": 25.1, "mean_absolute_difference_in_changes_between_members_as_percent_of_their_mean_size": 58.8}}}, {"quantity": "the barrier on the lowest free path found, in meV per formula unit", "methods_and_checks": ["DFT, from structures that the learned potential PET-MAD proposed. Each semilocal functional has its own relaxations, and any other method is a single point on those of r²SCAN+rVV10. A barrier is its top over the starting state, so it leaves out the larger climb from any lower structure on the way. On a free path the rows of atoms needn't reverse in step, so its barrier depends on the cell's size. The main method is r²SCAN+rVV10. The other methods have only the saddle that is highest in the main one. Barriers have no measured values. The nearest checks against measurements follow, for r²SCAN+rVV10. The steepest slope of a uniform reversal's energy against its polarisation, on the route where it's least, against the coercive fields along c of (111) HfO2 films with Ce, Y or Zr: 7.7 times as large on 5 values (mark 50%). This missed our marks. Films switch by nuclei and moving walls."], "members": [{"member": "n = 0 (Zr32O64)", "note": "Its rows are in step at its top.", "r²SCAN+rVV10": 42.2, "r²SCAN": 40.8, "PBEsol": 41.6, "LDA": 38.3, "HSE06": 40.9}, {"member": "n = 1 (Zr29Nb2SrO64)", "r²SCAN+rVV10": 29.0, "r²SCAN": 26.6, "PBEsol": 29.1, "LDA": 26.6, "HSE06": 25.8}, {"member": "n = 2 (Zr26Nb4Sr2O64)", "r²SCAN+rVV10": 12.2, "r²SCAN": 11.5, "PBEsol": 13.5, "LDA": 11.2, "HSE06": 11.8}], "agreement": {"margin": 2.0, "all methods": {"on_each_member's_sign": {"agree": 3, "disagree": 0}, "on_each_pair's_order": {"agree": 3, "disagree": 0}}, "r²SCAN against r²SCAN+rVV10": {"on_each_member's_sign": {"agree": 3, "disagree": 0}, "on_each_pair's_order": {"agree": 3, "disagree": 0}, "mean_difference": -1.5, "mean_absolute_difference_as_percent_of_the_mean_size": 5.4, "mean_absolute_difference_in_changes_between_members_as_percent_of_their_mean_size": 5.7}, "PBEsol against r²SCAN+rVV10": {"on_each_member's_sign": {"agree": 3, "disagree": 0}, "on_each_pair's_order": {"agree": 3, "disagree": 0}, "mean_difference": 0.267, "mean_absolute_difference_as_percent_of_the_mean_size": 2.4, "mean_absolute_difference_in_changes_between_members_as_percent_of_their_mean_size": 6.3}, "LDA against r²SCAN+rVV10": {"on_each_member's_sign": {"agree": 3, "disagree": 0}, "on_each_pair's_order": {"agree": 3, "disagree": 0}, "mean_difference": -2.43, "mean_absolute_difference_as_percent_of_the_mean_size": 8.8, "mean_absolute_difference_in_changes_between_members_as_percent_of_their_mean_size": 9.7}, "HSE06 against r²SCAN+rVV10": {"on_each_member's_sign": {"agree": 3, "disagree": 0}, "on_each_pair's_order": {"agree": 3, "disagree": 0}, "mean_difference": -1.63, "mean_absolute_difference_as_percent_of_the_mean_size": 5.9, "mean_absolute_difference_in_changes_between_members_as_percent_of_their_mean_size": 9.3}}}, {"quantity": "the polarisation that reverses by the tetragonal structure, in μC/cm²", "methods_and_checks": ["DFT, from structures that the learned potential PET-MAD proposed. Each semilocal functional has its own relaxations, and any other method is a single point on those of r²SCAN+rVV10. The nearest checks against measurements follow, for r²SCAN+rVV10. The polarisation by the tetragonal route, against spontaneous ones inferred from Y-doped HfO2 films: 12% off on 3 values (mark 20%). This met our marks. That polarisation, against √3 times the remanent one of (111) HfO2 films with Ce, Y or Zr: 2.1 times as large on 5 values (mark 20%); the changes are 46% off; 2 of 2 go the right way. This missed our marks. A remanent value counts only the part of a film that is polar and switches."], "members": [{"member": "n = 0 (Zr32O64)", "r²SCAN+rVV10": 53.7, "r²SCAN": 51.7, "PBEsol": 54.5, "LDA": 56.4}, {"member": "n = 1 (Zr29Nb2SrO64)", "r²SCAN+rVV10": 53.6, "r²SCAN": 51.1, "PBEsol": 54.2, "LDA": 56.6}, {"member": "n = 2 (Zr26Nb4Sr2O64)", "r²SCAN+rVV10": 50.1, "r²SCAN": 46.7, "PBEsol": 50.9, "LDA": 53.6}], "agreement": {"margin": 0.3, "all methods": {"on_each_member's_sign": {"agree": 3, "disagree": 0}, "on_each_pair's_order": {"agree": 2, "disagree": 0, "too_close_to_tell": 1}}, "r²SCAN against r²SCAN+rVV10": {"on_each_member's_sign": {"agree": 3, "disagree": 0}, "on_each_pair's_order": {"agree": 2, "disagree": 0, "too_close_to_tell": 1}, "mean_difference": -2.63, "mean_absolute_difference_as_percent_of_the_mean_size": 5.0, "mean_absolute_difference_in_changes_between_members_as_percent_of_their_mean_size": 38.9}, "PBEsol against r²SCAN+rVV10": {"on_each_member's_sign": {"agree": 3, "disagree": 0}, "on_each_pair's_order": {"agree": 2, "disagree": 0, "too_close_to_tell": 1}, "mean_difference": 0.733, "mean_absolute_difference_as_percent_of_the_mean_size": 1.4, "mean_absolute_difference_in_changes_between_members_as_percent_of_their_mean_size": 5.6}, "LDA against r²SCAN+rVV10": {"on_each_member's_sign": {"agree": 3, "disagree": 0}, "on_each_pair's_order": {"agree": 2, "disagree": 0, "too_close_to_tell": 1}, "mean_difference": 3.07, "mean_absolute_difference_as_percent_of_the_mean_size": 5.8, "mean_absolute_difference_in_changes_between_members_as_percent_of_their_mean_size": 22.2}}}, {"quantity": "the polarisation that reverses across the cation planes, in μC/cm²", "methods_and_checks": ["DFT, from structures that the learned potential PET-MAD proposed. Each semilocal functional has its own relaxations, and any other method is a single point on those of r²SCAN+rVV10. The nearest checks against measurements follow, for r²SCAN+rVV10. The polarisation by the tetragonal route, against spontaneous ones inferred from Y-doped HfO2 films: 12% off on 3 values (mark 20%). This met our marks. That polarisation, against √3 times the remanent one of (111) HfO2 films with Ce, Y or Zr: 2.1 times as large on 5 values (mark 20%); the changes are 46% off; 2 of 2 go the right way. This missed our marks. A remanent value counts only the part of a film that is polar and switches."], "members": [{"member": "n = 0 (Zr32O64)", "r²SCAN+rVV10": 66.5, "r²SCAN": 67.8, "PBEsol": 66.2, "LDA": 66.1}, {"member": "n = 1 (Zr29Nb2SrO64)", "r²SCAN+rVV10": 66.2, "r²SCAN": 67.9, "PBEsol": 66.1, "LDA": 65.7}, {"member": "n = 2 (Zr26Nb4Sr2O64)", "r²SCAN+rVV10": 72.6, "r²SCAN": 74.6, "PBEsol": 72.0, "LDA": 71.8}], "agreement": {"margin": 0.3, "all methods": {"on_each_member's_sign": {"agree": 3, "disagree": 0}, "on_each_pair's_order": {"agree": 2, "disagree": 0, "too_close_to_tell": 1}}, "r²SCAN against r²SCAN+rVV10": {"on_each_member's_sign": {"agree": 3, "disagree": 0}, "on_each_pair's_order": {"agree": 2, "disagree": 0, "too_close_to_tell": 1}, "mean_difference": 1.67, "mean_absolute_difference_as_percent_of_the_mean_size": 2.4, "mean_absolute_difference_in_changes_between_members_as_percent_of_their_mean_size": 10.9}, "PBEsol against r²SCAN+rVV10": {"on_each_member's_sign": {"agree": 3, "disagree": 0}, "on_each_pair's_order": {"agree": 2, "disagree": 0, "too_close_to_tell": 1}, "mean_difference": -0.333, "mean_absolute_difference_as_percent_of_the_mean_size": 0.5, "mean_absolute_difference_in_changes_between_members_as_percent_of_their_mean_size": 7.8}, "LDA against r²SCAN+rVV10": {"on_each_member's_sign": {"agree": 3, "disagree": 0}, "on_each_pair's_order": {"agree": 2, "disagree": 0, "too_close_to_tell": 1}, "mean_difference": -0.567, "mean_absolute_difference_as_percent_of_the_mean_size": 0.8, "mean_absolute_difference_in_changes_between_members_as_percent_of_their_mean_size": 6.2}}}]}